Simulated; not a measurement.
{"formula": "V3RuIr2", "space_group": "P4/mmm", "property": "Mössbauer parameters", "of": {"nucleus": "99Ru"}, "method": {"name": "r²SCAN", "program": "dft", "known_error": "In our tests its isomer shifts missed 11 measured ones by 0.06 mm/s on average, of a range of 1.9."}, "notes": ["The parameters are for atoms at rest. Velocities are for the γ ray of 89.4 keV. The coupling is eQVzz, for the excited level's tabulated quadrupole moment Q of +231 mb (Stone, IAEA, INDC(NDS)-0833, 2021).", "The hyperfine field rests on the calculated magnetic order, leaves out its orbital and dipolar parts, which can be as large, and isn't given as a value. In our tests on two oxides, with parallel spins, it was 0.9 and 2.9 times the measured one.", "The isomer shift is against Ru metal, from the density at the nucleus by a straight line that is fitted to the measured shifts of 11 sites. Four of those are complex ions, which we calculated in salts of our own choice. We haven't compared this nucleus's calculated couplings with measured ones.", "Spin–orbit coupling is left out, which can move the gradients at and beside Ir. In our tests it moved some heavy elements' by next to nothing, and Bi's in Bi₂Se₃ by over half.", "The gradients are those of the magnetic state, whose order, uneven filling of the orbitals or slight distortion can give a site a gradient or an asymmetry that the structure's symmetry forbids.", "The remaining notes are on the crystal's structure and ground state.", "r²SCAN can give a metal moments that are too large, or that the real one lacks, and can choose the wrong order."], "structure": {"cell": {"a": 2.789, "c": 10.53}, "sites": [["V", "1a", 0, 0, 0], ["V", "2g", 0, 0, 0.3393], ["Ru", "1d", 0.5, 0.5, 0.5], ["Ir", "2h", 0.5, 0.5, 0.1722]], "relaxed_in": "r²SCAN", "starting_structure": "a calculated one from the Alexandria database"}, "values": {"sites": {"Ru": {"isomer_shift_mm_per_s": 0.17, "quadrupole_coupling_mm_per_s": 0.58, "Vzz_1e21_V_per_m2": 7.49, "asymmetry": 0, "Vzz_axis": "along c", "contact_hyperfine_field_T": null}}}, "ground_state": {"method": "r²SCAN", "program": "dft", "energy_above_hull_meV_per_atom": 86, "magnetic_order": "antiferromagnetic"}, "notes_on_the_results": {"notes": ["At Ru the calculation gives a contact hyperfine field of zero.", "By Löwdin's projections, Ru's d orbitals hold 7.36 electrons, and dxy + dx²−y² − (dxz + dyz)/2 − dz² is −0.01, with z along the axis of Vzz. These counts move charge from anions to cations, so they compare only between sites with like neighbours, and to about 0.03 electron. A positive imbalance makes Vzz more positive, but uneven p orbitals, which aren't counted, often outweigh it."]}, "run_times": {"this_property": ["r²SCAN single point with electric field gradients, 2 runs (6 atoms, spin-polarised): 38 s (2,312 k-points) and 56 s (4,840 k-points) on 16 vCPUs (AMD EPYC).", "r²SCAN single point (6 atoms, 1,296 k-points, spin-polarised): 3.2 min on 4 vCPUs (Intel Xeon).", "Together these used 38 vCPU-minutes."]}}